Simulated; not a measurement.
{"formula": "AcPaPt2Ge2", "space_group": "P-3m1", "property": "plasma frequency and Fermi velocity", "method": {"name": "r²SCAN", "program": "The DFT code and BoltzTraP2 26.3.1", "known_error": "In our tests on 28 metals, its plasma frequencies missed the measured ones by 13% in the median and were mostly too high, most of all in the magnets Fe and FeSn, at 1.7 and 2.6 times the measured."}, "notes": ["BoltzTraP2 interpolated the bands from 1322 irreducible k-points. The sums over the Fermi surface are at 300 K, without spin–orbit coupling. The plasma frequency is Drude's, unscreened. All electrons are taken to have one mean free path λ, which isn't calculated. Correlations that make electrons heavier are left out.", "In reality an actinide's 5f bands are much changed by spin–orbit coupling and by correlation, which are left out, so these figures are only a rough guide wherever those bands reach the Fermi level.", "The remaining notes are on the crystal's structure and ground state.", "Few compounds of Pa have been made, so a missing competing phase is likelier than usual.", "DFT can miss strong correlation in the 5f bands of protactinium, so the real states at the Fermi level may be quite different."], "caution": "Some of these results are doubtful; see the notes after them.", "values": {"plasma_frequency_eV": 0.55, "rms_fermi_velocity_1e5_m_per_s": 1.62, "resistivity_times_mean_free_path_1e-16_ohm_m2": 294, "lowest_plasma_frequency_eV": 0.49, "highest_plasma_frequency_eV": 0.57, "resistivity_times_mean_free_path_along_best_axis_1e-16_ohm_m2": 253, "resistivity_times_mean_free_path_along_worst_axis_1e-16_ohm_m2": 436}, "structure": {"cell": {"a": 4.393, "c": 7.983}, "sites": [["Ac", "1a", 0, 0, 0], ["Pa", "1b", 0, 0, 0.5], ["Pt", "2d", "1/3", "2/3", 0.2781], ["Ge", "2d", "1/3", "2/3", 0.7145]], "relaxed_in": "r²SCAN", "starting_structure": "a calculated one from the Alexandria database"}, "ground_state": {"method": "r²SCAN", "program": "dft", "energy_above_hull_meV_per_atom": 0, "magnetic_order": "none"}, "notes_on_the_results": {"notes": ["The plasma frequency is 0.57 eV in the ab plane and 0.49 along c, with a root mean square of 0.55. On their own k-mesh, these sums have 0.097 states per eV and atom at the Fermi level.", "The resistivity times λ is 253 × 10⁻¹⁶ Ω m² in the ab plane and 436 along c, with a harmonic mean of 294.", "In this method it has few carriers, whose number rests on a slight overlap of the bands, so these figures are only rough.", "The remaining notes are on the crystal's structure and ground state.", "The ground state's bands, in r²SCAN, touch or overlap only slightly, and that functional can close a real gap.", "Spin–orbit coupling takes the ground state's density of states at the Fermi level from 0.13 to 0.19 per eV per atom."]}, "run_times": {"this_property": ["r²SCAN single point with band energies, 2 runs (6 atoms, 375 k-points): 44 s (bands at 202 k-points) and 45 s (bands at 76 k-points) on 4 vCPUs (Intel Xeon).", "r²SCAN single point with band energies, 5 runs (6 atoms, 375 k-points): from 10 s (bands at 320 k-points) to 51 s (bands at 1,322 k-points) on 16 vCPUs (Intel Xeon), summing to 2.2 min.", "BoltzTraP2, band interpolation and Boltzmann transport, 4 runs (6 atoms, 6 bands): from 2 s (76 irreducible k-points) to 9 s (1,322 irreducible k-points) on 4 vCPUs (AMD EPYC), summing to 16 s.", "Together these used 42 vCPU-minutes."]}}